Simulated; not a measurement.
{"formula": "TlSe", "space_group": "I4/mcm", "property": "orbital make-up of the electronic states", "method": {"name": "r²SCAN+rVV10, with Löwdin's projections of the states", "program": "our DFT code", "known_error": "In our tests on 61 crystals, our DFT code and VASP agreed within 0.05 eV on a centre and 1 point on a share nine times in ten, but another choice of orbitals often changes a share by 10 to 60% of itself, and typically moves a centre by 0.1 eV, or by 0.3 for an early metal's d and 0.7 for a metal's p."}, "notes": ["Our DFT code projects the states on free atoms' orbitals, made orthogonal by Löwdin's method, and our own script averages over energy, so counts and shares are approximate.", "A shell's centre is the mean energy of the middle 80% of its filled states, over all its element's atoms, and its marks are the means around their 10% and 90% points. Its count includes its share of the bonds, so a formally empty shell has one too.", "Energies are from the valence-band top, and states are counted down to −17 eV. A shell may have gaps between its marks, so its centre is a mean and needn't be a level. Weight in a distant band can pull a mark far out, and the centre too.", "The shares of the highest filled and the lowest empty state are means over any states that are degenerate with them. Those within 0.3 eV can differ, since a flatter band nearby can outweigh that state.", "The rest of the states lies in shells that aren't named, such as most elements' outer s, or in no orbital, as between the atoms.", "These states are calculated without spin–orbit coupling, which would split Se 4p and Tl 6p."], "caution": "The crystal's structure or ground state is in some doubt; see the notes after the results.", "structure": {"cell": {"a": 8.022, "c": 7.028}, "sites": [["Tl", "4a", 0, 0, 0.25], ["Tl", "4b", 0, 0.5, 0.25], ["Se", "8h", 0.1802, 0.6802, 0]], "relaxed_in": "r²SCAN+rVV10", "starting_structure": "a measured one from the Crystallography Open Database"}, "values": {"filled_shells": {"Tl 6s": {"electrons_per_atom": 1.5, "centre_eV": -5.57, "lower_mark_eV": -8.2, "upper_mark_eV": -1.9}, "Tl 6p": {"electrons_per_atom": 1.2, "centre_eV": null, "lower_mark_eV": null, "upper_mark_eV": -1.8}, "Se 4p": {"electrons_per_atom": 4.4, "centre_eV": -2.45, "lower_mark_eV": -5.8, "upper_mark_eV": -1.2}}, "shares_within_0.3_eV_of_the_valence_band_top_percent": {"Se 4p": 69, "Tl 6s": 28, "Tl 6p": 2, "the rest": 1}, "shares_within_0.3_eV_of_the_conduction_band_bottom_percent": {"Se 4p": 43, "Tl 6s": 35, "Tl 6p": 17, "the rest": 6}, "shares_of_the_highest_filled_state_percent": {"Se 4p": 70, "Tl 6s": 29, "the rest": 1}, "shares_of_the_lowest_empty_state_percent": {"Se 4p": 38, "Tl 6s": 36, "Tl 6p": 20, "the rest": 6}}, "ground_state": {"method": "r²SCAN+rVV10", "program": "our DFT code", "energy_above_hull_meV_per_atom": 0, "magnetic_order": "none"}, "notes_on_the_results": {"notes": ["Part of Tl 6p lies far down, among the s bands, which pull its lower mark down to −13.6 eV, and can pull its centre too, which comes out at −5.26 eV, so neither is given as a value.", "The remaining notes are on the crystal's structure and ground state.", "Learned potentials relaxed some other structures of this formula and put them higher, and DFT didn't calculate them, so one may still be lower.", "In r²SCAN+rVV10, a gap as narrow as this crystal's is often half the real one, or less."]}, "run_times": {"this_property": ["Our DFT code, r²SCAN+rVV10 single point with density of states (8 atoms, 6×6×6 k-mesh, 11×11×11 k-mesh for the density of states): 13 s on 16 vCPUs (AMD EPYC)."]}}